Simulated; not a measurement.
{"material": "amorphous SiO₂/largely crystalline HfO₂ with an oxide layer of 75% Lu and 25% Sr", "family": "dipole layers between amorphous silica and largely crystalline hafnia", "design": {"dopant": "Lu", "codopant": "Sr", "share": 25}, "added_cations_1e14_per_cm2": {"Lu": 5.44, "Sr": 1.81}, "method": "Learned potentials made this structure. NEP89 quenched the two films, and PET-MAD relaxed them, and then, with every mass set to 25 u, melted the middle of the stack at 5000 K, held it at 3200 K for 4.5 ps, cooled it to 1400 K in 9 ps and then to 100 K, and relaxed it. r²SCAN at 500 eV (PAW, Γ point, dipole correction) then relaxed it for up to 12 steps, towards 0.12 eV/Å. Atoms tagged 0 stayed where the potentials put them, and those tagged 2 moved as one body. The undoped stacks' and crystalline oxides' values were calculated beforehand in the DFT code, with the same PAW files. A threshold shift is the vacuum step of a blank, which is the same stack with a layer of HfO₂, less this stack's.", "check_against_measurements": "This method missed its check: for six elements, differences between mean shifts were 0.32 V off, where 0.25 was allowed and predicting no change gives 0.44. That supports a large change's direction, and not its size. The other quantities are unchecked. No measured shift was compared for Lu. Measured with Sr alone, in other stacks: the most negative of five caps of unknown dose (Kirsch et al., Applied Physics Letters, 2008), whose shifts were 0.25 to 0.6 V in size (Sivasubramani et al., VLSI Symposium 2007).", "limits": "There is no silicon channel, gate metal or fixed charge, and the layer was put at the interface by hand. The potentials have no explicit long-range electrostatics. PET-MAD's energies favour large dipoles more than r²SCAN's do, so it probably exaggerates differences between layers. The slab's free faces can set its gap. The melt's height is fixed by an assumed volume for each oxide, which the added thickness mostly repeats.", "note": "This is one small glass. Its step scatters from glass to glass by 0.6 to 1.2 V, depending on the layer, so only the mean of many is a prediction. A state's shares are as the DFT code divides it among the atoms, and another division would give other shares.", "zero_of_the_shifts": "The blank only adds HfO₂ to HfO₂, which should shift nothing, yet its vacuum step lies 0.26 ± 0.05 V from that of the stack with no layer, for an unknown cause. So the zero of these shifts is unsure by about that much, and those from the blank were mostly more negative than the measured ones.", "threshold_shift_of_all_cells_V": {"mean": -0.418, "standard_error": 0.079, "cells": 126, "mean_from_the_stack_with_no_layer": -0.154}, "r2SCAN": {"vacuum_step_hafnia_less_silica_eV": -1.5, "slab_gap_eV": 3.615, "highest_filled_state_shares": {"O": 0.93, "Si": 0.03, "Hf": 0.01, "Lu": 0.03, "Sr": 0.0}, "lowest_empty_state_shares": {"O": 0.4, "Si": 0.0, "Hf": 0.6, "Lu": 0.0, "Sr": 0.0}, "threshold_shift_V": -0.405, "largest_force_left_eV_per_angstrom": 0.088, "dopants": {"Lu": {"effective_coordination_number": 5.06, "oxygen_bond_angstrom": 2.215, "share_of_its_oxygens_on_Si": 0.7, "share_of_its_oxygens_on_Hf": 0.3}, "Sr": {"effective_coordination_number": 5.83, "oxygen_bond_angstrom": 2.532, "share_of_its_oxygens_on_Si": 0.69, "share_of_its_oxygens_on_Hf": 0.46}}, "Si_O_Si_bridges": 39, "oxygens_on_one_Si": 18, "O_O_bonds": 0}, "structure_from_the_learned_potentials": {"cell_angstrom": [10.5, 10.5, 29.0], "elements": "O O O O O Si O Si O O O O Si O Si O Si O Si O O O O Si O Si Si Si O Si O O O Si O Si Si O Si Si O O Si O O Si O Si O O O O O O O Si Si O O O O Si O O O O O O Si O O Si O Hf O O O O Hf Hf O O Hf O O Hf O O Hf O Hf O O O O O Hf O Hf O O O O O O O Hf O O O Hf Hf Hf O O Hf O Hf Hf O O O Hf Hf Hf O O O O O O Hf Hf Hf O O Hf O O O O O O Hf O O O O O Lu Lu Lu Lu O Lu O Sr Lu O Sr O O O", "tags": "0001011101010110011000000001011011100000001011011100110001011111101111011222212112112211212122221211222212212112211212122211112221121112111112121111111111111111111", "positions_angstrom": [[1.98, 3.914, 7.915], [7.871, 2.614, 8.033], [5.545, 5.747, 6.537], [4.821, 7.527, 10.453], [4.013, 0.08, 5.957], [1.43, 8.894, 14.042], [6.947, 5.926, 10.07], [0.475, 5.779, 11.369], [9.98, 6.447, 5.155], [5.633, 6.17, 16.238], [4.756, 4.007, 8.305], [7.479, 2.221, 12.493], [0.583, 4.335, 8.645], [5.907, 10.429, 10.625], [4.78, 0.021, 9.475], [0.914, 9.46, 8.895], [7.845, 2.907, 6.418], [2.793, 7.919, 14.098], [1.952, 0.091, 9.523], [8.814, 4.104, 5.897], [8.344, 1.584, 5.583], [6.611, 7.559, 8.214], [1.002, 4.284, 5.501], [5.262, 9.753, 6.573], [1.362, 9.98, 6.381], [8.335, 0.04, 6.105], [10.143, 5.045, 5.996], [6.341, 7.62, 16.297], [5.351, 8.254, 5.95], [3.911, 3.449, 13.855], [7.765, 7.957, 15.567], [2.798, 0.661, 8.209], [9.404, 6.224, 11.26], [6.731, 9.553, 11.714], [0.271, 7.699, 14.265], [9.176, 7.733, 5.794], [5.084, 4.227, 6.735], [10.095, 8.07, 7.09], [2.203, 3.553, 6.327], [0.196, 9.522, 7.446], [6.27, 3.27, 6.167], [4.989, 9.603, 8.16], [8.69, 1.256, 11.987], [9.394, 0.018, 7.36], [1.825, 9.736, 12.71], [4.585, 3.015, 9.64], [2.123, 1.965, 6.022], [6.476, 3.451, 12.254], [8.052, 10.282, 12.366], [4.967, 1.57, 9.072], [6.756, 10.362, 6.444], [8.835, 9.25, 5.176], [0.654, 4.519, 12.355], [7.272, 8.328, 10.797], [10.26, 2.956, 8.817], [2.582, 0.539, 6.609], [6.294, 7.138, 6.667], [3.376, 10.022, 10.263], [7.734, 7.048, 5.986], [5.552, 3.39, 13.571], [8.515, 3.947, 10.288], [8.085, 5.316, 11.016], [8.74, 1.387, 10.352], [0.985, 5.231, 9.902], [1.237, 1.114, 10.448], [10.331, 5.324, 7.598], [3.179, 3.207, 10.367], [1.626, 6.826, 11.807], [8.783, 2.663, 9.364], [5.68, 3.449, 10.829], [3.7, 4.014, 5.919], [6.322, 7.401, 9.834], [5.226, 2.186, 20.179], [1.785, 7.278, 22.317], [5.282, 0.595, 23.845], [0.034, 0.908, 22.018], [5.281, 3.402, 23.783], [3.506, 7.296, 18.203], [8.785, 2.028, 22.312], [5.457, 1.089, 18.304], [0.293, 7.647, 17.882], [1.782, 0.595, 23.84], [3.587, 3.567, 19.721], [5.909, 1.081, 16.344], [5.286, 8.655, 23.791], [5.286, 7.279, 22.321], [10.024, 1.579, 12.827], [1.656, 2.313, 20.147], [3.535, 9.944, 23.416], [7.32, 10.478, 18.696], [0.036, 9.946, 23.414], [6.58, 7.717, 17.97], [3.534, 0.909, 22.025], [8.785, 5.842, 23.842], [5.28, 5.841, 23.844], [7.038, 8.687, 21.84], [1.626, 1.091, 18.592], [0.034, 6.161, 22.023], [8.655, 1.295, 17.806], [5.325, 7.424, 20.185], [1.783, 5.842, 23.838], [3.534, 6.162, 22.022], [1.781, 3.402, 23.777], [7.034, 6.163, 22.029], [3.5, 1.961, 18.244], [3.528, 3.432, 21.827], [0.032, 4.691, 23.407], [3.419, 4.875, 13.219], [0.034, 8.682, 21.836], [1.908, 4.923, 19.992], [10.497, 3.994, 19.812], [3.53, 4.692, 23.408], [5.283, 2.027, 22.316], [9.082, 2.432, 19.669], [3.561, 4.711, 17.991], [7.036, 9.945, 23.421], [4.976, 9.885, 19.336], [1.783, 2.027, 22.309], [6.897, 8.783, 19.629], [1.788, 8.653, 23.786], [8.783, 3.403, 23.781], [0.029, 3.433, 21.824], [2.091, 3.642, 16.404], [5.248, 6.019, 18.334], [0.124, 8.752, 19.56], [0.693, 4.269, 17.936], [7.032, 3.436, 21.83], [7.034, 0.913, 22.031], [8.786, 8.654, 23.794], [1.149, 1.8, 16.837], [3.195, 2.191, 13.171], [7.032, 4.692, 23.413], [7.214, 3.883, 19.685], [3.556, 8.546, 19.739], [10.241, 0.08, 18.648], [8.789, 0.596, 23.842], [1.811, 6.114, 18.211], [1.694, 7.507, 20.17], [5.255, 4.737, 19.96], [8.772, 8.108, 20.042], [8.864, 5.011, 20.065], [3.543, 8.685, 21.835], [1.875, 5.711, 16.195], [8.786, 7.281, 22.322], [8.893, 2.522, 16.271], [6.954, 5.014, 18.102], [5.701, 9.324, 12.95], [7.332, 4.84, 12.38], [8.777, 10.452, 16.093], [6.732, 10.12, 15.065], [1.54, 2.49, 11.988], [10.401, 1.571, 15.071], [3.621, 8.748, 12.268], [5.403, 8.857, 15.915], [1.697, 5.898, 14.047], [2.091, 9.827, 19.273], [3.504, 5.533, 10.83], [9.808, 8.542, 16.02], [6.951, 2.474, 18.228], [6.602, 3.698, 15.995], [0.862, 9.937, 15.188], [1.104, 3.433, 14.755], [3.891, 3.447, 15.481]]}, "structure_after_r2SCAN": {"cell_angstrom": [10.5, 10.5, 29.0], "elements": "O O O O O Si O Si O O O O Si O Si O Si O Si O O O O Si O Si Si Si O Si O O O Si O Si Si O Si Si O O Si O O Si O Si O O O O O O O Si Si O O O O Si O O O O O O Si O O Si O Hf O O O O Hf Hf O O Hf O O Hf O O Hf O Hf O O O O O Hf O Hf O O O O O O O Hf O O O Hf Hf Hf O O Hf O Hf Hf O O O Hf Hf Hf O O O O O O Hf Hf Hf O O Hf O O O O O O Hf O O O O O Lu Lu Lu Lu O Lu O Sr Lu O Sr O O O", "tags": "0001011101010110011000000001011011100000001011011100110001011111101111011222212112112211212122221211222212212112211212122211112221121112111112121111111111111111111", "positions_angstrom": [[1.98, 3.914, 7.915], [7.871, 2.614, 8.033], [5.545, 5.747, 6.537], [4.855, 7.464, 10.417], [4.013, 0.08, 5.957], [1.502, 8.597, 13.994], [7.014, 5.89, 10.021], [0.522, 5.796, 11.385], [9.98, 6.447, 5.155], [5.645, 5.516, 15.943], [4.756, 4.007, 8.305], [7.602, 2.232, 12.402], [0.583, 4.335, 8.645], [5.836, 10.39, 10.639], [4.749, 0.017, 9.456], [0.914, 9.46, 8.895], [7.845, 2.907, 6.418], [2.916, 7.714, 13.999], [1.93, 0.111, 9.521], [8.814, 4.104, 5.897], [8.344, 1.584, 5.583], [6.611, 7.559, 8.214], [1.002, 4.284, 5.501], [5.262, 9.753, 6.573], [1.362, 9.98, 6.381], [8.335, 0.04, 6.105], [10.143, 5.045, 5.996], [6.401, 6.945, 16.015], [5.351, 8.254, 5.95], [4.023, 3.05, 13.63], [7.832, 7.257, 15.306], [2.798, 0.661, 8.209], [9.452, 6.235, 11.228], [6.704, 9.474, 11.636], [0.384, 7.352, 14.077], [9.176, 7.733, 5.794], [5.084, 4.227, 6.735], [10.095, 8.07, 7.09], [2.203, 3.553, 6.327], [0.196, 9.522, 7.446], [6.27, 3.27, 6.167], [4.989, 9.603, 8.16], [8.691, 1.156, 11.886], [9.394, 0.018, 7.36], [1.773, 9.553, 12.728], [4.626, 2.966, 9.612], [2.123, 1.965, 6.022], [6.567, 3.43, 12.162], [7.975, 10.232, 12.331], [5.018, 1.54, 9.014], [6.756, 10.362, 6.444], [8.835, 9.25, 5.176], [0.663, 4.582, 12.432], [7.316, 8.316, 10.7], [10.26, 2.956, 8.817], [2.582, 0.539, 6.609], [6.294, 7.138, 6.667], [3.344, 9.995, 10.229], [7.734, 7.048, 5.986], [5.646, 3.269, 13.465], [8.558, 3.907, 10.31], [8.145, 5.306, 10.994], [8.707, 1.303, 10.257], [0.985, 5.165, 9.934], [1.233, 1.128, 10.46], [10.331, 5.324, 7.598], [3.216, 3.14, 10.307], [1.772, 6.8, 11.667], [8.792, 2.637, 9.351], [5.752, 3.417, 10.754], [3.7, 4.014, 5.919], [6.356, 7.348, 9.805], [5.237, 1.473, 19.872], [1.805, 6.55, 21.996], [5.303, -0.133, 23.524], [0.055, 0.18, 21.698], [5.302, 2.674, 23.462], [3.523, 6.618, 17.892], [8.806, 1.3, 21.991], [5.487, 0.398, 18.026], [0.308, 6.984, 17.616], [1.803, -0.133, 23.519], [3.586, 2.855, 19.405], [5.897, 0.495, 16.068], [5.306, 7.927, 23.47], [5.306, 6.551, 22.001], [10.05, 1.337, 12.689], [1.674, 1.571, 19.811], [3.556, 9.216, 23.096], [7.353, 9.755, 18.346], [0.057, 9.218, 23.094], [6.637, 6.993, 17.686], [3.554, 0.181, 21.704], [8.805, 5.114, 23.521], [5.3, 5.113, 23.524], [7.059, 7.959, 21.519], [1.685, 0.379, 18.253], [0.055, 5.433, 21.702], [8.694, 0.619, 17.551], [5.347, 6.71, 19.864], [1.803, 5.114, 23.517], [3.554, 5.434, 21.701], [1.801, 2.674, 23.457], [7.054, 5.435, 21.709], [3.532, 1.238, 17.928], [3.548, 2.704, 21.507], [0.052, 3.963, 23.086], [3.369, 4.416, 12.989], [0.054, 7.954, 21.516], [1.904, 4.189, 19.729], [10.488, 3.28, 19.493], [3.551, 3.964, 23.088], [5.304, 1.299, 21.995], [9.094, 1.709, 19.428], [3.514, 4.025, 17.712], [7.056, 9.217, 23.1], [5.013, 9.18, 19.037], [1.804, 1.299, 21.988], [6.924, 8.076, 19.315], [1.808, 7.925, 23.465], [8.804, 2.675, 23.46], [0.05, 2.705, 21.503], [2.056, 3.058, 16.085], [5.239, 5.33, 18.028], [0.153, 8.076, 19.284], [0.615, 3.75, 17.636], [7.053, 2.708, 21.509], [7.055, 0.185, 21.71], [8.806, 7.926, 23.473], [1.029, 1.322, 16.682], [3.475, 1.785, 12.827], [7.053, 3.964, 23.093], [7.209, 3.196, 19.399], [3.588, 7.856, 19.424], [10.267, -0.638, 18.331], [8.81, -0.132, 23.521], [1.801, 5.452, 17.998], [1.721, 6.778, 19.851], [5.243, 4.031, 19.651], [8.798, 7.418, 19.733], [8.87, 4.303, 19.782], [3.564, 7.957, 21.514], [1.863, 5.106, 15.922], [8.806, 6.553, 22.002], [8.894, 1.882, 16.035], [6.953, 4.326, 17.821], [5.709, 9.082, 12.853], [7.363, 4.847, 12.344], [8.783, 9.83, 15.808], [6.746, 9.544, 14.847], [1.611, 2.442, 12.09], [10.393, 0.929, 14.838], [3.594, 8.644, 12.117], [5.478, 8.209, 15.699], [1.945, 5.723, 13.921], [2.104, 9.117, 19.002], [3.496, 5.46, 10.565], [9.812, 7.936, 15.841], [6.989, 1.769, 17.979], [6.705, 3.04, 15.755], [0.949, 9.458, 15.264], [1.223, 2.632, 14.382], [3.88, 2.924, 15.242]]}, "run_times": ["melt and quench of 2 cells with the learned potential PET-MAD, 64 runs (163 atoms): 2,035 to 5,457 s each on 4 vCPUs (AMD EPYC, Intel Xeon).", "r²SCAN relaxation, 127 runs (163 atoms): 138 to 1,285 s each on 16 vCPUs (AMD EPYC, Intel Xeon).", "HSE06 single point, 4 runs (163 atoms): 678 to 1,212 s each on 16 vCPUs (Intel Xeon)."]}